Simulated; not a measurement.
{"formula": "Ra2PdO3", "space_group": "Immm", "property": "relaxed structure and formation energy", "method": {"name": "r²SCAN", "program": "dft", "known_error": "On oxides and halides in our tests, it missed measured formation enthalpies by 0.07 eV per atom and volumes by 1% on average."}, "notes": ["A learned potential took the relaxation's first steps, and DFT finished it. No distortion of lower symmetry was looked for, except any that an order of spins or orbitals brings, so the crystal may be unstable against one.", "The values with spin–orbit coupling rest on a further run, with no atom moved. All the others leave it out.", "The hull is built from a list of measured and predicted phases of these elements, in the same method. Most of those were relaxed by a learned potential and then loosely by DFT, which in a few left the potential's cell as it was.", "In our tests the cohesive energies of 22 transition metals missed by 0.4 eV per atom on average, and a compound carries its elements' errors in proportion.", "A label such as O1 counts that element's sites, in the structure's order.", "The formation energy is relative to bcc Ra, fcc Pd (ferromagnetic in r²SCAN, unlike the real metal; the moments lower that metal by about 10 meV per Pd atom) and O₂ molecules.", "Our list of phases has no other structure of this formula, so none was compared.", "Nearly all the compounds of Ra from which the hull is built are copies of like elements' compounds, so a missing competing phase is likelier than usual.", "Radium has no stable isotope, so this crystal is radioactive."], "caution": "Some of these results are doubtful; see the notes after them.", "structure": {"cell": {"a": 4.002, "b": 4.154, "c": 13.623}, "sites": [["Ra", "4i", 0, 0, 0.3554], ["Pd", "2a", 0, 0, 0], ["O", "2d", 0.5, 0, 0.5], ["O", "4i", 0, 0, 0.1515]], "relaxed_in": "r²SCAN", "before_relaxation": {"source": "a guess, made by putting other elements into another crystal's structure, with its cell estimated from like compounds, by learned potentials and a fit to DFT's volumes", "space_group": "Immm", "cell": {"a": 3.963, "b": 4.191, "c": 13.641}, "sites": [["Ra", "4i", 0, 0, 0.359], ["Pd", "2a", 0, 0, 0], ["O", "2d", 0.5, 0, 0.5], ["O", "4i", 0, 0, 0.1533]]}}, "values": {"formation_energy_eV_per_atom": -2.039, "energy_above_hull_meV_per_atom": 0, "cohesive_energy_eV_per_atom": 4.63, "band_gap_eV": 0.11, "gap_is_direct": false, "least_direct_gap_eV": 0.73, "density_g_per_cm3": 8.89, "volume_Å3_per_atom": 18.87, "magnetic_order": "none", "formation_energy_with_spin_orbit_eV_per_atom": -2.043, "band_gap_with_spin_orbit_eV": 0.11, "least_direct_gap_with_spin_orbit_eV": 0.72, "dimensions_of_bonding": 3, "is_polar": false, "nearest_neighbours_Å": {"Pd–O": 2.06, "Ra–O": 2.78}, "neighbours": {"Ra": "7 O (1 at 2.78, 2 at 2.81 and 4 at 2.89 Å)", "Pd": "4 O (2 at 2.06 and 2 at 2.08 Å) [PdO₄ square]", "O1": "2 Pd at 2.08 Å (180° apart) and 4 Ra at 2.81 Å", "O2": "1 Pd at 2.06 Å and 5 Ra (1 at 2.78 and 4 at 2.89 Å)"}, "shortest_distances_of_other_pairs_Å": {"Ra–Pd": 3.49, "Ra–Ra": 3.94}, "lowest_mixture_of_other_formulas": [{"formula": "RaPdO2", "space_group": "Cmcm", "share_of_atoms": 0.667, "formation_energy_eV_per_atom": -1.717, "structure_is_by_analogy": true}, {"formula": "RaO", "space_group": "Fm-3m", "share_of_atoms": 0.333, "formation_energy_eV_per_atom": -2.527, "structure_is_by_analogy": true}], "energy_above_that_mixture_meV_per_atom": -52}, "notes_on_the_results": {"notes": ["With a gap as narrow as this crystal's, r²SCAN can put the wrong valley lowest, as it does in Ge.", "Through its 7 O, Ra shares faces with 2 Ra, edges with 7 Ra and 4 Pd, and corners with 6 Ra and 1 Pd. Through its 4 O, Pd shares edges with 8 Ra, and corners with 2 Ra and 2 Pd (Pd–O–Pd 180°).", "The relaxed crystal is itself among the listed phases, one built by analogy with a form of Ba₂PdO₃.", "No moments survive from a start with parallel spins.", "The band gap is indirect, from the zone-boundary point k = (0.5, 0.5, 0) to the zone-boundary point k = (0, 0, 1). The least direct gap lies at the zone-boundary point k = (0, 0, 1). Here k is in the reciprocal axes of the conventional cell.", "In r²SCAN, a gap as narrow as this crystal's is often half the real one, or less."]}, "run_times": {"relaxation_and_ground_state": ["The learned potential PET-MAD, first guess at the structure, which DFT may not use (6 atoms): 15 s on 4 vCPUs (AMD EPYC).", "r²SCAN single point, 6 runs (6 atoms): from 7 s (96 k-points, light settings) to 25 s (384 k-points) on 4 vCPUs (Intel Xeon), summing to 1.7 min.", "r²SCAN relaxation (6 atoms, 336 k-points, 7 steps): 1.7 min on 4 vCPUs (Intel Xeon).", "r²SCAN single point with band energies, 3 runs (6 atoms, 240 k-points): from 16 s (bands at 34 k-points) to 30 s (bands at 221 k-points) on 4 vCPUs (Intel Xeon), summing to 62 s.", "r²SCAN+SOC single point with band energies (6 atoms, 96 k-points, bands at 11 k-points): 49 s on 4 vCPUs (Intel Xeon).", "Together these used 22 vCPU-minutes."]}}